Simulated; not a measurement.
{"formula": "Nb2Ir2GaSb", "space_group": "I-42d", "property": "point defect", "of": {"defect": "Se on Sb's site"}, "method": {"name": "r²SCAN supercell at one k-point, searched from several starting structures in PBEsol, corrected for its size, and set against HSE06's band edges", "program": "VASP 6.6.1, with our DFT code for the band edges and the permittivity, and pydefect 0.10.1 for the correction"}, "notes": ["Only the nearest neighbours are listed, so longer bonds may be left out.", "The remaining notes are on the crystal's structure and ground state.", "In an intermetallic compound, boride, carbide or silicide of a transition metal, the gap in r²SCAN can be too wide as well as too narrow."], "caution": "Some of these results are doubtful; see the notes after them.", "structure": {"cell": {"a": 6.107, "c": 12.198}, "sites": [["Nb", "8c", 0, 0, 0.2445], ["Ir", "8d", 0.2458, 0.25, 0.125], ["Ga", "4a", 0, 0, 0], ["Sb", "4b", 0, 0, 0.5]], "relaxed_in": "r²SCAN", "starting_structure": "a calculated one from the Open Quantum Materials Database"}, "values": {"host_band_gap_eV": 0.97, "stable_charges": [1, 0], "further_charges_may_be_stable": true, "transition_levels": [{"charges": "+1/0", "above_valence_band_eV": 0.97, "below_conduction_band_eV": 0.01, "kind": "shallow donor"}], "formation_energy_with_fermi_level_at_valence_band_top_eV": {"+1": 0.6, "0": 1.57}, "formation_energy_with_fermi_level_in_mid_gap_eV": 1.09, "growth_for_these_energies": {"favours_the_defect": "most", "chemical_potentials_from_elements_at_0_K_eV": {"Se": -1.18, "Sb": -0.74}, "in_equilibrium_with": ["solid NbIrGa from OQMD", "solid NbIr₃ from the Materials Project", "solid Nb₅Se₈ (structure by analogy)", "solid Nb₃Se₄ from the Materials Project"]}}, "ground_state": {"method": "r²SCAN", "program": "our DFT code", "energy_above_hull_meV_per_atom": 0, "magnetic_order": "none"}, "notes_on_the_results": {"notes": ["Charges from +1 to −1 were calculated, in a supercell of 60 atoms whose images lie 11.4 Å apart. There, at one mean-value k-point, away from Γ, VASP relaxed ten defect structures with PBEsol, and then, with r²SCAN, the best at each charge that the defect held. A relaxation stops, often at its first step in the second functional, once it is predicted to gain under 4 meV more in the first or 8 meV in the second, and that gain is counted. One that runs out of steps may have up to 50 meV left. The size correction (after Kumagai and Oba) uses a static permittivity of 28, from our DFT code's perturbation theory with r²SCAN. That functional gives this crystal a direct gap of only 0.55 eV, so the permittivity is a rough one, from a coarse k-mesh that avoids the points of high symmetry.", "Aligned by the mean electrostatic potential, HSE06's valence-band top lies 0.26 eV below r²SCAN's, and its conduction-band bottom 0.17 eV above r²SCAN's, whose gap is 0.54 eV with the supercell's settings. These values leave out spin–orbit coupling, which narrows the ground state's gap by 0.02 eV. Unless it is said below, a deep level stays put while those edges move, so its depth changes by that edge's shift.", "The level (+1/0) is shallow: no deeper state of its electron was found by a search that began in PBEsol, and a hydrogen-like model with a calculated band mass of 0.29 free-electron masses binds it by under 0.01 eV.", "At a charge of +1, it has 4 Ir at 2.61 Å and 6 Nb at 3.05 to 3.11 Å, where Sb had 4 Ir at 2.66 Å and 6 Nb at 3.05 to 3.12 Å.", "This method can miss carriers that trap themselves on low-spin Co in its oxides, so it may miss one on Ir here, and a shallow level may in truth be deep. At a charge of −1 the extra electrons spread widely from each of the search's usual starting structures that settled in PBEsol, whose conduction band lies too low. So four distorted starting structures were relaxed again at a k-point where that band lies 0.35 eV higher. None gave a settled structure with those electrons localised in the gap. A DX centre isn't ruled out."], "on_the_method": {"known_error": "Twenty donors' levels were 0.15 eV from measured ones on average, but the seven deeper than 0.1 eV were 0.4 off and the worst 1.4; formation energies were 0.5 eV off for Schottky and Frenkel pairs, nearly all in halides, and a like calculation of neutral oxygen vacancies was 0.8 eV off."}}, "run_times": {"this_property": ["Our DFT code, r²SCAN single point (12 atoms, 36 k-points): 15 s on 4 vCPUs (Intel Xeon).", "Our DFT code, HSE06 single point with band energies (12 atoms, 75 k-points, bands at 4 k-points): 89 s on 16 vCPUs (AMD EPYC).", "Our DFT code, r²SCAN single point with band energies (12 atoms, 75 k-points, bands at 4 k-points): 15 s on 4 vCPUs (Intel Xeon).", "Our DFT code, r²SCAN DFPT permittivity and Born charges with their ground state (12 atoms, 32 k-points): 17 min on 4 vCPUs (Intel Xeon).", "Our DFT code, r²SCAN DFPT Γ-point phonons with their ground state (12 atoms, 32 k-points): 15 min on 16 vCPUs (Intel Xeon).", "pydefect, finite-size charge corrections, 9 runs: 2 s each on 4 vCPUs (AMD EPYC), summing to 18 s.", "Its runs, timed or not, include those on the perfect crystal, and any on an element, but not those behind its hull of competing phases."]}}